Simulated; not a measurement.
{"formula": "Ba2ZrSeS3", "space_group": "Immm", "property": "spin–orbit splittings at the band edges", "method": {"name": "r²SCAN with spin–orbit coupling", "program": "dft", "known_error": "In our tests on 11 semiconductors with no atom heavier than tellurium, r²SCAN's split-off energies were typically 5% under the measured ones (in Carrier and Wei, arXiv:cond-mat/0403409), while its gaps are usually too narrow, and its spin splittings have had only one test against measurement (Sakano et al., arXiv:1205.3005)."}, "notes": ["The bands, and so the gap, were made self-consistent with spin–orbit coupling, with no atom moved.", "The crystal has an inversion, which with time reversal keeps every level twofold, so no band's spins are split.", "Coordinates of k are in the reciprocal axes of the conventional cell."], "caution": "The crystal's structure or ground state is in some doubt; see the notes after the results.", "values": {"r²SCAN_gap_without_the_coupling_eV": 0.83, "r²SCAN_gap_with_the_coupling_eV": 0.82, "valence_top_at": "zone-boundary point k = (0.5, 0.5, 0)", "conduction_bottom_at": "Γ", "valence_spin_splitting_meV": 0, "valence_spin_splitting_coefficient_α_eV_Å": 0, "conduction_spin_splitting_meV": 0, "conduction_spin_splitting_coefficient_α_eV_Å": 0}, "structure": {"cell": {"a": 4.966, "b": 5.158, "c": 15.77}, "sites": [["Ba", "4i", 0, 0, 0.3566], ["Zr", "2a", 0, 0, 0], ["Se", "2d", 0.5, 0, 0.5], ["S", "2b", 0, 0.5, 0.5], ["S", "4i", 0, 0, 0.1635]], "relaxed_in": "r²SCAN+rVV10", "starting_structure": "a calculated one from the Alexandria database"}, "ground_state": {"method": "r²SCAN+rVV10", "program": "dft", "energy_above_hull_meV_per_atom": 77, "magnetic_order": "none"}, "notes_on_the_results": {"notes": ["Without the coupling, neither edge is a threefold level that lies clear of the other bands, so no split-off energy is given.", "The remaining notes are on the crystal's structure and ground state.", "At its size, the gap in r²SCAN+rVV10 is typically 20 to 40% too narrow, by our tests, and can be under half the real one."]}, "run_times": {"this_property": ["r²SCAN single point, 2 runs (7 atoms): 7 s (64 k-points) and 13 s (192 k-points) on 4 vCPUs (AMD EPYC).", "r²SCAN single point with band energies, 2 runs (7 atoms, 144 k-points): 10 s (bands at 9 k-points) and 22 s (bands at 110 k-points) on 4 vCPUs (AMD EPYC).", "r²SCAN+SOC single point with band energies (7 atoms, 72 k-points, with a search for the band edges over many further k-points): 10 s on 16 vCPUs (AMD EPYC).", "Together these used 6.1 vCPU-minutes."]}}